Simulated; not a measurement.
{"formula": "PtGe", "space_group": "Pnma", "property": "a structure, formation energy and energy above competing phases from up to four learned potentials", "method": {"name": "a look by learned potentials, starting from the crystal as relaxed in r²SCAN", "program": "UPET 0.3.1; MACE 0.3.16; ASE 3.30", "run_in": "the learned potential PET-MAD", "as_run": ["Learned potentials relaxed the crystal again, with its symmetry kept, so the structure and all values here come from their relaxations and not from DFT's. They give no moments and no gap. This is PET-MAD's structure."], "in_general": "Up to four learned potentials, and not DFT, relax the crystal, its elements and its likeliest competing phases: PET-MAD 1.6 and PET-OMATPES, which learned r²SCAN, and PET-OMat and MACE-MPA-0, which learned PBE. The first that suits it gives the values. None has dispersion or tells magnetic orders apart. For nine in ten dense, nonmagnetic crystals, volume was within 1% of r²SCAN's, and energy above competing phases within 25 meV per atom. ASE relaxes each structure, and our own scripts compare their energies. A gas is taken as a solid, with a fixed correction to r²SCAN's gas in the potentials that learned that functional."}, "notes": ["potential | learned from | space group | volume (Å³ per atom) | formation energy (eV per atom) | height above the lowest mixture (meV per atom) | height above the formula's lowest other listed structure (meV per atom)", "Fixed settings of the potentials' relaxations of a crystal and its competing phases, unless a run says otherwise: BFGS moves the atoms and the cell together, in steps of up to 0.15 Å, until the forces are under 0.003 eV/Å or ten energies in a row lie within 0.04 meV per atom. It stops after 300 steps, or fewer in a cell of over 20 atoms, and has then settled only if its energy moved by under 2 meV per atom in the last fifth of those steps."], "values": {"volume_in_a_learned_potential_at_its_own_relaxed_structure_in_Å³_per_atom": 16.44, "formation_energy_in_a_learned_potential_at_its_own_relaxed_structures_in_eV_per_atom": -0.461, "energy_above_competing_phases_in_a_learned_potential_at_its_own_relaxed_structures_in_meV_per_atom": -28}, "structure": {"cell": {"a": 5.777, "b": 3.712, "c": 6.125}, "sites": [["Pt", "4c", 0.003, 0.25, 0.1935], ["Ge", "4c", 0.3131, 0.25, 0.9129]], "relaxed_in": "r²SCAN", "starting_structure": "a measured one from the Crystallography Open Database"}, "notes_on_the_results": {"notes": ["Learned potentials relaxed the crystal again, with its symmetry kept, so the structure and all values here come from their relaxations and not from DFT's. They give no moments and no gap. This is PET-MAD's structure.", "Relaxed PtGe: space group Pnma, 8 atoms in the primitive cell, 16.44 Å³ per atom, 13.52 g/cm³", "{\"group\": \"Pnma\", \"cell\": {\"a\": 5.802, \"b\": 3.728, \"c\": 6.08}, \"sites\": [[\"Pt\", \"4c\", -0.0005, 0.25, 0.1923], [\"Ge\", \"4c\", 0.3146, 0.25, 0.9122]]}", "Neighbours: Pt has 6 Ge at 2.50 to 2.68 Å and 4 Pt (2 at 2.98 and 2 at 2.99 Å). Ge has 6 Pt at 2.50 to 2.68 Å. The shortest Ge–Ge distance is 3.04 Å.", "PET-MAD | r²SCAN | Pnma | 16.44 | −0.461 | −28 | 2", "PET-OMATPES | r²SCAN | Pnma | 16.39 | −0.480 | −30 | −19", "PET-OMat | PBE | Pnma | 16.83 | −0.464 | −35 | −31", "MACE-MPA-0 | PBE | Pnma | 16.77 | −0.488 | −46 | −31", "Each potential's energies are on its own scale. It relaxed the elements too, and the listed phases that were likeliest to compete: 5 compounds of other formulas and one other structure of this formula. In PET-MAD the energy above these competing phases is −28 meV per atom, which is the height above the mixture. The crystal lies within 5 meV per atom of the lowest other listed structure in that potential, which counts as a tie.", "In each potential, the lowest mixture is 69% Pt₆Ge₅ (structure by analogy, space group P2_1/m) and 31% Pt₂Ge₃ (from the Materials Project, space group Pnma), by atoms. In each potential, the formula's lowest other listed structure is PtGe (structure by analogy, space group P6_3/mmc).", "Relaxing the crystal took 11 steps in PET-MAD, 10 steps in PET-OMATPES (from PET-MAD's result), 14 steps in PET-OMat and 18 steps in MACE-MPA-0."]}, "run_times": {"this_calculation": ["The learned potentials MACE-MPA-0, PET-MAD, PET-OMat and PET-OMATPES, relaxation in each, 11 runs: from 16 s (8 atoms) to 37 s (40 atoms) on 4 vCPUs (AMD EPYC), summing to 4.9 min."]}}